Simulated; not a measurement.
{"formula": "BaAg2VSe3S", "space_group": "P1", "property": "Bader charges", "method": {"name": "r²SCAN+rVV10, with Bader's analysis of the density", "program": "our DFT code", "known_error": "In our tests on over 100 crystals, our DFT code's and VASP's mean charges of an element differed by 0.01 e in the median, and by about 0.3 e at most, in perchlorates, where our DFT code's match a calculation with all the electrons."}, "notes": ["A Bader charge is not an oxidation state: in a salt it's usually smaller, and in an alloy it also counts how the atoms share the space.", "Our own script averages the atoms' charges, and gives any maximum of the density on a bond between two like atoms of a non-metal or metalloid to those atoms.", "Electrons between the atoms, as in an electride, count as an atom's unless the density has a maximum there.", "The remaining notes are on the crystal's structure and ground state.", "Without a U, r²SCAN+rVV10 can turn an insulating sulfide or selenide with moments into a metal, as r²SCAN did GaV₄S₈ in our tests, though most such metals had no gap in HSE06 either.", "r²SCAN+rVV10 can give a metal moments that are too large, or that the real one lacks, and can choose the wrong order."], "structure": {"cell": {"a": 6.395, "b": 6.406, "c": 6.444, "alpha": 115.96, "beta": 111.51, "gamma": 100.64}, "sites": [["Ag", "1a", 0, 0, 0], ["Ag", "1a", 0.3429, 0.3703, 0.0054], ["Ba", "1a", 0.6767, 0.183, 0.4891], ["V", "1a", 0.1918, 0.6607, 0.4727], ["Se", "1a", 0.1515, 0.029, 0.4961], ["Se", "1a", 0.2168, 0.7072, 0.8686], ["Se", "1a", 0.8138, 0.328, 0.1009], ["S", "1a", 0.5454, 0.6626, 0.4988]], "relaxed_in": "r²SCAN+rVV10", "starting_structure": "a calculated one from the Open Quantum Materials Database"}, "values": {"mean_charges_e": {"Ag": 0.31, "Ba": 1.49, "V": 1.46, "Se": -0.87, "S": -0.96}, "mean_basin_volumes_Å3": {"Ag": 21.3, "Ba": 26.7, "V": 11.1, "Se": 31.0, "S": 27.8}}, "ground_state": {"method": "r²SCAN+rVV10", "program": "our DFT code", "energy_above_hull_meV_per_atom": 71, "magnetic_order": "ferromagnetic"}, "run_times": {"this_property": ["Our DFT code, r²SCAN+rVV10 single point with Bader charges (8 atoms, 8×8×8 k-mesh, spin-polarised): 2.9 min on 16 vCPUs (AMD EPYC)."]}}